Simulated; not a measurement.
{"formula": "Y2ZnAs", "space_group": "Amm2", "property": "plasma frequency and Fermi velocity", "method": {"name": "r²SCAN", "program": "The DFT code and BoltzTraP2 26.3.1", "known_error": "In our tests on 28 metals, its plasma frequencies missed the measured ones by 13% in the median and were mostly too high, most of all in the magnets Fe and FeSn, at 1.7 and 2.6 times the measured."}, "notes": ["BoltzTraP2 interpolated the bands from 1356 irreducible k-points. The sums over the Fermi surface are at 300 K, without spin–orbit coupling. The plasma frequency is Drude's, unscreened. All electrons are taken to have one mean free path λ, which isn't calculated. Correlations that make electrons heavier are left out.", "These are the figures of the magnetic order that is given, and can change much with that order."], "caution": "The crystal's structure or ground state is in some doubt; see the notes after the results.", "structure": {"cell": {"a": 4.011, "b": 4.182, "c": 10.855}, "sites": [["Y", "2a", 0, 0, 0], ["Y", "2b", 0.5, 0, 0.285], ["Zn", "2a", 0, 0, 0.7249], ["As", "2b", 0.5, 0, 0.5643]], "relaxed_in": "r²SCAN", "starting_structure": "a calculated one from the Alexandria database"}, "values": {"plasma_frequency_eV": 2.63, "rms_fermi_velocity_1e5_m_per_s": 3.71, "resistivity_times_mean_free_path_1e-16_ohm_m2": 27.8, "lowest_plasma_frequency_eV": 1.57, "highest_plasma_frequency_eV": 3.8, "resistivity_times_mean_free_path_along_best_axis_1e-16_ohm_m2": 13.6, "resistivity_times_mean_free_path_along_worst_axis_1e-16_ohm_m2": 67.5}, "ground_state": {"method": "r²SCAN", "program": "dft", "energy_above_hull_meV_per_atom": 117, "magnetic_order": "antiferromagnetic", "kind_of_order_is_decided_in_this_method": false}, "notes_on_the_results": {"notes": ["The plasma frequency is 3.80 eV along a, 1.95 along b and 1.57 along c, with a root mean square of 2.63. On their own k-mesh, these sums have 0.44 states per eV and atom at the Fermi level.", "The resistivity times λ is 13.6 × 10⁻¹⁶ Ω m² along a, 51.3 along b and 67.5 along c, with a harmonic mean of 27.8.", "The remaining notes are on the crystal's structure and ground state.", "The magnetic order is undecided, since the lowest states are too close to rank with confidence. Only some starts reach its moments, and DFT often gives such a metal moments that the real one lacks, so this one's may not be real."]}, "run_times": {"this_property": ["r²SCAN single point with band energies, 8 runs (8 atoms, 1,152 k-points, spin-polarised): from 48 s to 1.8 min (both of those: bands at 320 k-points) on 16 vCPUs, summing to 11 min.", "BoltzTraP2, band interpolation and Boltzmann transport, 4 runs (8 atoms, 10 bands): from 4 s (82 irreducible k-points) to 12 s (1,356 irreducible k-points) on 4 vCPUs (AMD EPYC), summing to 27 s.", "Together these used 2.9 vCPU-hours."]}}